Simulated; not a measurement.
{"formula": "SrCaCoF7", "space_group": "Pnma", "property": "refractive index and optical absorption", "method": {"name": "r²SCAN+U by independent particles, moved to HSE06's gap, without excitons, local fields, phonons or spin–orbit coupling", "program": "dft", "known_error": "We have no test on magnets, and in our tests on 54 other crystals with direct gaps over 1.2 eV, it missed the refractive index measured below the gap by 3% on average."}, "notes": ["In a magnet one shift for all transitions is crude, and those within an ion's own shell, which colour many such crystals, are missing.", "The onsets share the error of HSE06's gap. In our tests on 44 magnetic insulators of 3d metals, HSE06 missed the measured gap, mostly an edge of absorption, by 0.7 eV on average, and was usually too wide.", "Coordinates of k are in the reciprocal axes of the conventional cell.", "The remaining notes are on the crystal's structure and ground state.", "In our tests on five chlorides and bromides, the gap in r²SCAN with a U was up to 1.5 eV too narrow. We have tested no fluoride, whose gap may be several eV too narrow.", "r²SCAN+U can choose the wrong magnetic order, or give one to a crystal that really has none."], "structure": {"cell": {"a": 7.923, "b": 7.282, "c": 9.875}, "sites": [["Sr", "4c", 0.1931, 0.25, 0.1099], ["Ca", "4c", 0.3789, 0.25, 0.7552], ["Co", "4c", 0.1795, 0.25, 0.4448], ["F", "4c", 0.1242, 0.25, 0.8625], ["F", "4c", 0.384, 0.25, 0.3566], ["F", "4c", 0.4638, 0.25, 0.9796], ["F", "8d", 0.1082, 0.0627, 0.3147], ["F", "8d", 0.2401, 0.5758, 0.0791]], "relaxed_in": "r²SCAN+U (U = 2.3 eV on Co)", "starting_structure": "a guess, made by putting other elements into another crystal's structure, and relaxing or resizing it with learned potentials"}, "values": {"refractive_index_at_long_wavelengths": 1.5, "electronic_permittivity": 2.26, "refractive_index_at_589_nm": 1.52, "refractive_index_at_589_nm_by_polarisation": {"along a": 1.54, "along b": 1.49, "along c": 1.53}, "birefringence_at_long_wavelengths": 0.039, "birefringence_at_589_nm": 0.045, "abbe_number": 43, "onset_of_direct_absorption_at_1_per_μm_eV": 4.49, "onset_above_band_gap_eV": 0.15, "onset_of_direct_absorption_at_10_per_μm_eV": 5.19, "direct_absorption_at_589_nm_per_μm": 0, "efficiency_of_an_ideal_solar_cell_0.5_μm_thick_by_direct_absorption_percent": 0.0}, "ground_state": {"method": "r²SCAN+U", "program": "dft", "energy_above_hull_meV_per_atom": 5, "magnetic_order": "antiferromagnetic"}, "notes_on_the_results": {"notes": ["Every transition is moved up by 1.60 eV, which makes the least direct gap 4.35 eV, as in HSE06. That is also its band gap, to within 0.02 eV.", "The transition across r²SCAN+U's least direct gap, at the zone-boundary point k = (0, 0.5, 0.5), is forbidden or nearly so: its Kane energy 2|p|²/m is under 0.01 eV. No transition at that point up to 3.0 eV higher has a mean Kane energy of 1 eV.", "Some polarisation reaches 1 per μm at 4.38 eV, and each has done so by 4.43 eV. But they don't all reach it at once until 4.99 eV. By axis, it is first reached at 4.38 eV along a, 4.42 eV along b and 4.38 eV along c.", "Up to 11 eV, the mean ε₂, smoothed by 0.1 eV, has peaks of 0.89 at 5.4 eV, 0.94 at 6.1 eV, 1.6 at 8.0 eV and 0.65 at 9.2 eV."]}, "run_times": {"this_property": ["HSE06 single point with band energies (40 atoms, 3×3×3 k-mesh, bands at 8 k-points, spin-polarised): 2.1 min on 32 vCPUs (AMD EPYC).", "r²SCAN+U single point with independent-particle optics (40 atoms, 72 k-points, 36-point k-mesh for the optics, 353 bands, k·p interpolation between the k-points, spin-polarised): 4.8 min on 16 vCPUs (AMD EPYC).", "r²SCAN+U single point with independent-particle optics (40 atoms, 72 k-points, 1 k-point for the optics, 123 empty bands, spin-polarised): 5.0 min on 16 vCPUs (AMD EPYC).", "Together these used 3.7 vCPU-hours."]}}